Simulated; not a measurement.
{"formula": "MgNi2Al", "space_group": "Fm-3m", "property": "plasma frequency and Fermi velocity", "method": {"name": "r²SCAN", "program": "The DFT code and BoltzTraP2 26.3.1", "known_error": "In our tests on 28 metals, its plasma frequencies missed the measured ones by 13% in the median and were mostly too high, most of all in the magnets Fe and FeSn, at 1.7 and 2.6 times the measured."}, "notes": ["BoltzTraP2 interpolated the bands from 328 irreducible k-points. The sums over the Fermi surface are at 300 K, without spin–orbit coupling. The plasma frequency is Drude's, unscreened. All electrons are taken to have one mean free path λ, which isn't calculated. Correlations that make electrons heavier are left out."], "caution": "The crystal's structure or ground state is in some doubt; see the notes after the results.", "values": {"plasma_frequency_eV": 6.92, "rms_fermi_velocity_1e5_m_per_s": 6.59, "resistivity_times_mean_free_path_1e-16_ohm_m2": 6.99}, "structure": {"cell": {"a": 5.855}, "sites": [["Mg", "4a", 0, 0, 0], ["Ni", "8c", 0.25, 0.25, 0.25], ["Al", "4b", 0.5, 0.5, 0.5]], "relaxed_in": "r²SCAN", "starting_structure": "a calculated one from the Alexandria database"}, "ground_state": {"method": "r²SCAN", "program": "dft", "energy_above_hull_meV_per_atom": 33, "magnetic_order": "none"}, "notes_on_the_results": {"notes": ["On their own k-mesh, these sums have 0.53 states per eV and atom at the Fermi level.", "The remaining notes are on the crystal's structure and ground state.", "Another structure of this formula, one from Alexandria in space group P4/mmm, lies 18 meV per atom below the crystal."]}, "run_times": {"this_property": ["r²SCAN single point with band energies, 5 runs (4 atoms, 1,024 k-points): from 6 s (bands at 56 k-points) to 11 s (bands at 320 k-points) on 4 vCPUs (Intel Xeon), summing to 46 s.", "BoltzTraP2, band interpolation and Boltzmann transport, 3 runs (4 atoms, 3 bands): from 7 s (56 irreducible k-points) to 9 s (328 irreducible k-points) on 4 vCPUs (Intel Xeon), summing to 23 s.", "Together these used 4.6 vCPU-minutes."]}}